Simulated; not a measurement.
{"formula": "Yb4As3", "space_group": "I-43d", "property": "magnetic moments under pressure", "method": {"name": "r²SCAN+rVV10, from cells of slightly less and more volume with the shape and atoms relaxed, at 0 K", "program": "dft", "known_error": "In our tests of r²SCAN on three strongly magnetic metals, the net moment's fall with pressure was within 12% of the measured one in two of them, but three times too small in YFe₂, and in 29 crystals whose d ln m/d ln V was 1 or more, another meta-GGA found no magnetic order in half, and typically differed by a factor of two in the rest."}, "notes": ["The values leave out spin–orbit coupling.", "The remaining notes are on the crystal's structure and ground state.", "r²SCAN binds trivalent Yb too weakly, by about 0.6 eV for each Yb atom beyond its usual error, and divalent YbCl₂ by 0.4, in our tests against measurement."], "caution": "Some of these results are doubtful; see the notes after them.", "structure": {"cell": {"a": 8.698}, "sites": [["Yb", "16c", 0.0684, 0.0684, 0.0684], ["As", "12a", 0.375, 0, 0.25]], "relaxed_in": "r²SCAN+rVV10", "starting_structure": "a calculated one from the Materials Project"}, "values": {"log_moment_slope_with_log_volume": null, "hydrostatic_bulk_modulus_GPa": 62.0}, "ground_state": {"method": "r²SCAN+rVV10", "program": "dft", "energy_above_hull_meV_per_atom": 0, "magnetic_order": "ferromagnetic", "kind_of_order_is_decided_in_this_method": false}, "notes_on_the_results": {"notes": ["With 2% less and more volume (steps of 0.02 in ln V), and the shape and atoms relaxed, in the same magnetic order, the pressure changes by +1.30 and −1.19 GPa, which is a bulk modulus of 62.0 GPa.", "Its elastic constants didn't settle whether the structure is mechanically stable, and these results are for it with its symmetry kept.", "The remaining notes are on the crystal's structure and ground state.", "The magnetic order is undecided, since the lowest states are too close to rank with confidence. DFT often gives a metal weak moments that the real one lacks, so this one's may not be real.", "r²SCAN puts ytterbium's filled 4f states too high, which often closes a gap, and then makes its magnetic order unreliable. In that functional the crystal's electrons nearly fill whole bands, so the real one may well be a semiconductor.", "Spin–orbit coupling takes the ground state's largest spin moment from 0.24 to 0.13 μB.", "Its moment on Yb probably comes from its 4f states lying too high, since divalent Yb has none."]}, "run_times": {"this_property": ["r²SCAN+rVV10 relaxation in a fixed cell, 3 runs (14 atoms, 7×7×7 k-mesh, spin-polarised, 4 steps): 25 to 32 min each on 16 vCPUs (AMD EPYC), summing to 86 min."]}}